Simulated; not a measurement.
{"formula": "LaSn3", "space_group": "P6_3/mmc", "property": "Mössbauer parameters", "of": {"nucleus": "119Sn"}, "method": {"name": "r²SCAN", "program": "dft", "known_error": "In our tests its isomer shifts missed 27 measured ones by 0.12 mm/s on average, and its splittings were typically a quarter off, and too large for tin(II)."}, "notes": ["The parameters are for atoms at rest. Velocities are for the γ ray of 23.87 keV. The splitting has the sign of eQVzz, for the excited level's tabulated quadrupole moment Q of −132 mb (Stone, IAEA, INDC(NDS)-0833, 2021).", "The isomer shift is against CaSnO₃ or SnO₂, from the density at the nucleus by a straight line that is fitted to the measured shifts of 27 sites. How well it ranks similar crystals hasn't been tested.", "Spin–orbit coupling is left out, which can move the gradients at and beside Sn. In our tests it moved some heavy elements' by next to nothing, and Bi's in Bi₂Se₃ by over half.", "The remaining notes are on the crystal's structure and ground state.", "r²SCAN puts grey tin, the reference for Sn, about 0.1 eV per atom too far below white tin, the metal (against the real difference in Mehl et al., arXiv:2010.07168). So a metal's formation energy can be about 0.1 eV too high for each Sn atom, as our fit to measured intermetallics also finds, with a wide scatter. That changes its energy above the hull only where elemental Sn is a competing phase."], "caution": "The crystal's structure or ground state is in some doubt; see the notes after the results.", "structure": {"cell": {"a": 6.804, "c": 5.612}, "sites": [["La", "2c", "1/3", "2/3", 0.25], ["Sn", "6h", 0.8481, 0.6962, 0.25]], "relaxed_in": "r²SCAN", "starting_structure": "a calculated one from the Alexandria database"}, "values": {"sites": {"Sn": {"isomer_shift_mm_per_s": 2.44, "quadrupole_splitting_mm_per_s": 0.9, "Vzz_1e21_V_per_m2": -10.7, "asymmetry": 0.29, "Vzz_axis": "at right angles to c (towards a neighbouring La)"}}}, "ground_state": {"method": "r²SCAN", "program": "dft", "energy_above_hull_meV_per_atom": 51, "magnetic_order": "none"}, "notes_on_the_results": {"notes": ["By Löwdin's projections, Sn's valence shell holds 1.52 s and 2.53 p electrons, of which the p orbital along the axis of Vzz holds 0.92 electrons, and the two across it 0.81 each on average. These counts move charge from anions to cations, so they compare only between sites with like neighbours, and to about 0.03 electron. In our tests an imbalance of under 0.2 electron followed the gradient poorly. In a few test crystals an s electron was worth about +3.6 mm/s of shift, and a p electron −0.4.", "The remaining notes are on the crystal's structure and ground state.", "Another structure of this formula, a measured one (COD 5910073) in space group Pm-3m, lies 48 meV per atom below the crystal."]}, "run_times": {"this_property": ["r²SCAN single point with electric field gradients (8 atoms, 2,160 k-points): 14 s on 16 vCPUs (Intel Xeon).", "r²SCAN single point with electric field gradients (8 atoms, 1,200 k-points): 43 s on 4 vCPUs (Intel Xeon).", "r²SCAN single point (8 atoms, 576 k-points): 33 s on 4 vCPUs (Intel Xeon).", "Together these used 8.8 vCPU-minutes."]}}